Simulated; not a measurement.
{"material": "amorphous Ge₀.₉Ga₀.₁O₁.₉₅ on 4H-SiC", "family": "amorphous insulators on GaN and silicon carbide", "design": {"channel": "4H-SiC", "host": "Ge", "guest": "Ga", "share": 0.1, "nitrogen": 0}, "what": "one periodic stack of amorphous Ge₀.₉Ga₀.₁O₁.₉₅ and 4H-SiC(0001), with two interfaces", "formula": "Ga4C120Ge33H24O84Si120", "method": "Quenched from the melt with the learned potential PET-MAD, and partly relaxed in r²SCAN with the channel's inner planes held. The barriers use this stack's line-up, HSE06 edges for the channel, and dielectric-dependent PBE0 edges for the vibrating glass. The channel is two mirrored halves, whose backs are capped with hydrogen and face each other across a gap.", "check_against_measurements": {"summary": "Barriers for holes were compared with 18 photoemission values from three groups, mostly of simple oxides on GaN. A change of insulator within one group's values was 0.63 eV off, against 1.03 eV for predicting no change, but among the metal oxides alone it was hardly better than predicting no change. Barriers for electrons failed the same check (1.6 eV off, no better than no change), and oxynitrides, the interface's own dipole and the other properties are unchecked.", "properties": {"barrier for holes": {"bar": "missed, with an error in a change of 0.63 eV, where 0.5 was allowed and predicting no change gives 1.03", "least_change_taken_as_resolved": "0.65 eV"}}, "failed": {"barrier for electrons": "an error in a change of 1.63 eV, against a bar of 0.50 and 1.60 for predicting no change"}}, "known_limit": "Against 12 measured cases on GaN and SiC, ten of this method's conduction edges were within about 0.8 eV, as often high as low. MgO's was about 3 eV too low, and that of an oxide of Al and Ti 1.5 eV too high. So a change in the barrier for electrons between insulators was no better than predicting none.", "caveats": ["By our own rule, a cell is partly crystallised if its cations' strongest Bragg peak is over half a perfect crystal's. Glassy ones have 0.15 to 0.4 of it, and some lie between.", "The hybrid's gaps of these glasses can miss those of real films by about 2 eV either way. Silica's is 9.9 eV against a measured 8.9 (Afanas'ev and Stesmans, 2000), and MgO's barriers on GaN are 2.3 eV for holes and 0.1 for electrons, against a measured 1.2 and 2.8 (Supardan and colleagues, 2019)."], "quench_ps": 14.4, "partly_crystallised": false, "strongest_bragg_peak_of_the_cations": 0.244, "barriers_ev": {"electrons": 0.356, "holes": 3.134}, "r2scan_gap_at_one_k_point_ev": 2.555, "largest_force_left_ev_angstrom": 0.084, "structure_from_learned_potential": {"lattice_angstrom": [[9.228, 5.328, 0.0], [-9.228, 5.328, 0.0], [0.0, 0.0, 46.749]], "sites_fractional": [["Si", 0.0004, 0.5029, 0.586], ["Si", 0.1665, 0.8342, 0.5852], ["Si", 0.9996, 0.9987, 0.5866], ["Si", 0.1688, 0.3381, 0.5862], ["Si", 0.3348, 0.6697, 0.5848], ["Si", 0.3349, 0.1688, 0.5877], ["Si", 0.4979, 0.502, 0.5868], ["Si", 0.6679, 0.8402, 0.5874], ["Si", 0.5026, 0.004, 0.586], ["Si", 0.6692, 0.3383, 0.5856], ["Si", 0.8356, 0.6684, 0.585], ["Si", 0.836, 0.1709, 0.5848], ["C", 0.167, 0.6682, 0.5725], ["C", 0.3347, 0.0025, 0.5734], ["C", 0.1669, 0.1679, 0.5742], ["C", 0.3345, 0.5022, 0.5717], ["C", 0.5019, 0.837, 0.5725], ["C", 0.5001, 0.3357, 0.5735], ["C", 0.6672, 0.6703, 0.5745], ["C", 0.8353, 0.0019, 0.5727], ["C", 0.6679, 0.1707, 0.5722], ["C", 0.8349, 0.5029, 0.5717], ["C", 0.0001, 0.8347, 0.572], ["C", 0.0024, 0.3374, 0.5728], ["Si", 0.1665, 0.6667, 0.5322], ["Si", 0.3338, 0.0007, 0.5326], ["Si", 0.1667, 0.1668, 0.533], ["Si", 0.3335, 0.5001, 0.532], ["Si", 0.5006, 0.8341, 0.5323], ["Si", 0.4996, 0.3335, 0.5327], ["Si", 0.6664, 0.6675, 0.5329], ["Si", 0.8336, 0.9999, 0.5324], ["Si", 0.6666, 0.1673, 0.5322], ["Si", 0.8337, 0.5004, 0.5319], ["Si", 0.9998, 0.8335, 0.532], ["Si", 0.0006, 0.3342, 0.5323], ["C", 0.1667, 0.5, 0.519], ["C", 0.3333, 0.8333, 0.519], ["C", 0.1667, 1.0, 0.519], ["C", 0.3333, 0.3333, 0.519], ["C", 0.5, 0.6667, 0.519], ["C", 0.5, 0.1667, 0.519], ["C", 0.6667, 0.5, 0.519], ["C", 0.8333, 0.8333, 0.519], ["C", 0.6667, 1.0, 0.519], ["C", 0.8333, 0.3333, 0.519], ["C", 0.0, 0.6667, 0.519], ["C", 0.0, 0.1667, 0.519], ["Si", 0.1667, 0.5, 0.4785], ["Si", 0.3333, 0.8333, 0.4785], ["Si", 0.1667, 1.0, 0.4785], ["Si", 0.3333, 0.3333, 0.4785], ["Si", 0.5, 0.6667, 0.4785], ["Si", 0.5, 0.1667, 0.4785], ["Si", 0.6667, 0.5, 0.4785], ["Si", 0.8333, 0.8333, 0.4785], ["Si", 0.6667, 1.0, 0.4785], ["Si", 0.8333, 0.3333, 0.4785], ["Si", 0.0, 0.6667, 0.4785], ["Si", 0.0, 0.1667, 0.4785], ["C", 0.1667, 0.6667, 0.465], ["C", 0.3333, 0.0, 0.465], ["C", 0.1667, 0.1667, 0.465], ["C", 0.3333, 0.5, 0.465], ["C", 0.5, 0.8333, 0.465], ["C", 0.5, 0.3333, 0.465], ["C", 0.6667, 0.6667, 0.465], ["C", 0.8333, 0.0, 0.465], ["C", 0.6667, 0.1667, 0.465], ["C", 0.8333, 0.5, 0.465], ["C", 0.0, 0.8333, 0.465], ["C", 0.0, 0.3333, 0.465], ["Si", 0.1667, 0.6667, 0.4246], ["Si", 0.3333, 0.0, 0.4246], ["Si", 0.1667, 0.1667, 0.4246], ["Si", 0.3333, 0.5, 0.4246], ["Si", 0.5, 0.8333, 0.4246], ["Si", 0.5, 0.3333, 0.4246], ["Si", 0.6667, 0.6667, 0.4246], ["Si", 0.8333, 0.0, 0.4246], ["Si", 0.6667, 0.1667, 0.4246], ["Si", 0.8333, 0.5, 0.4246], ["Si", 0.0, 0.8333, 0.4246], ["Si", 0.0, 0.3333, 0.4246], ["C", 1.0, 0.5, 0.4113], ["C", 0.1667, 0.8333, 0.4113], ["C", 0.0, 0.0, 0.4113], ["C", 0.1667, 0.3333, 0.4113], ["C", 0.3333, 0.6667, 0.4113], ["C", 0.3333, 0.1667, 0.4113], ["C", 0.5, 0.5, 0.4113], ["C", 0.6667, 0.8333, 0.4113], ["C", 0.5, 1.0, 0.4113], ["C", 0.6667, 0.3333, 0.4113], ["C", 0.8333, 0.6667, 0.4113], ["C", 0.8333, 0.1667, 0.4113], ["Si", 1.0, 0.5, 0.3708], ["Si", 0.1667, 0.8333, 0.3708], ["Si", 0.0, 0.0, 0.3708], ["Si", 0.1667, 0.3333, 0.3708], ["Si", 0.3333, 0.6667, 0.3708], ["Si", 0.3333, 0.1667, 0.3708], ["Si", 0.5, 0.5, 0.3708], ["Si", 0.6667, 0.8333, 0.3708], ["Si", 0.5, 1.0, 0.3708], ["Si", 0.6667, 0.3333, 0.3708], ["Si", 0.8333, 0.6667, 0.3708], ["Si", 0.8333, 0.1667, 0.3708], ["C", 0.1667, 0.6667, 0.3573], ["C", 0.3333, 0.0, 0.3573], ["C", 0.1667, 0.1667, 0.3573], ["C", 0.3333, 0.5, 0.3573], ["C", 0.5, 0.8333, 0.3573], ["C", 0.5, 0.3333, 0.3573], ["C", 0.6667, 0.6667, 0.3573], ["C", 0.8333, 0.0, 0.3573], ["C", 0.6667, 0.1667, 0.3573], ["C", 0.8333, 0.5, 0.3573], ["C", 0.0, 0.8333, 0.3573], ["C", 0.0, 0.3333, 0.3573], ["H", 0.1667, 0.6667, 0.3344], ["H", 0.3333, 0.0, 0.3344], ["H", 0.1667, 0.1667, 0.3344], ["H", 0.3333, 0.5, 0.3344], ["H", 0.5, 0.8333, 0.3344], ["H", 0.5, 0.3333, 0.3344], ["H", 0.6667, 0.6667, 0.3344], ["H", 0.8333, 0.0, 0.3344], ["H", 0.6667, 0.1667, 0.3344], ["H", 0.8333, 0.5, 0.3344], ["H", 0.0, 0.8333, 0.3344], ["H", 0.0, 0.3333, 0.3344], ["Si", 0.0084, 0.5021, 0.9988], ["Si", 0.1749, 0.8383, 0.9985], ["Si", 0.9991, 0.9989, 0.0027], ["Si", 0.1626, 0.3291, 0.0004], ["Si", 0.3389, 0.6764, 0.9994], ["Si", 0.3273, 0.1675, 0.9997], ["Si", 0.5006, 0.5042, 0.0004], ["Si", 0.6739, 0.8404, 1.0], ["Si", 0.5069, 0.0106, 0.0003], ["Si", 0.6658, 0.3418, 0.9995], ["Si", 0.8305, 0.6647, 0.999], ["Si", 0.8334, 0.1721, 0.0005], ["C", 0.1704, 0.671, 0.013], ["C", 0.3369, 0.0047, 0.013], ["C", 0.1649, 0.1665, 0.015], ["C", 0.3315, 0.5028, 0.0119], ["C", 0.506, 0.8409, 0.013], ["C", 0.4971, 0.3349, 0.0134], ["C", 0.6683, 0.6706, 0.0137], ["C", 0.8354, 0.0056, 0.0143], ["C", 0.6693, 0.1754, 0.0135], ["C", 0.838, 0.5023, 0.0124], ["C", 0.0019, 0.831, 0.0123], ["C", 0.0007, 0.3351, 0.0137], ["Si", 0.1671, 0.6675, 0.0534], ["Si", 0.3339, 0.0008, 0.0535], ["Si", 0.1666, 0.1669, 0.0545], ["Si", 0.3329, 0.5006, 0.0532], ["Si", 0.501, 0.8345, 0.0536], ["Si", 0.4994, 0.3332, 0.0536], ["Si", 0.6671, 0.6674, 0.0538], ["Si", 0.8334, 0.0011, 0.0543], ["Si", 0.667, 0.1685, 0.0539], ["Si", 0.8344, 0.5004, 0.0532], ["Si", 0.0004, 0.832, 0.0534], ["Si", 1.0, 0.3336, 0.0539], ["C", 0.1667, 0.5, 0.0672], ["C", 0.3333, 0.8333, 0.0672], ["C", 0.1667, 1.0, 0.0672], ["C", 0.3333, 0.3333, 0.0672], ["C", 0.5, 0.6667, 0.0672], ["C", 0.5, 0.1667, 0.0672], ["C", 0.6667, 0.5, 0.0672], ["C", 0.8333, 0.8333, 0.0672], ["C", 0.6667, 1.0, 0.0672], ["C", 0.8333, 0.3333, 0.0672], ["C", 0.0, 0.6667, 0.0672], ["C", 0.0, 0.1667, 0.0672], ["Si", 0.1667, 0.5, 0.1077], ["Si", 0.3333, 0.8333, 0.1077], ["Si", 0.1667, 1.0, 0.1077], ["Si", 0.3333, 0.3333, 0.1077], ["Si", 0.5, 0.6667, 0.1077], ["Si", 0.5, 0.1667, 0.1077], ["Si", 0.6667, 0.5, 0.1077], ["Si", 0.8333, 0.8333, 0.1077], ["Si", 0.6667, 1.0, 0.1077], ["Si", 0.8333, 0.3333, 0.1077], ["Si", 0.0, 0.6667, 0.1077], ["Si", 0.0, 0.1667, 0.1077], ["C", 0.1667, 0.6667, 0.1212], ["C", 0.3333, 0.0, 0.1212], ["C", 0.1667, 0.1667, 0.1212], ["C", 0.3333, 0.5, 0.1212], ["C", 0.5, 0.8333, 0.1212], ["C", 0.5, 0.3333, 0.1212], ["C", 0.6667, 0.6667, 0.1212], ["C", 0.8333, 0.0, 0.1212], ["C", 0.6667, 0.1667, 0.1212], ["C", 0.8333, 0.5, 0.1212], ["C", 0.0, 0.8333, 0.1212], ["C", 0.0, 0.3333, 0.1212], ["Si", 0.1667, 0.6667, 0.1616], ["Si", 0.3333, 0.0, 0.1616], ["Si", 0.1667, 0.1667, 0.1616], ["Si", 0.3333, 0.5, 0.1616], ["Si", 0.5, 0.8333, 0.1616], ["Si", 0.5, 0.3333, 0.1616], ["Si", 0.6667, 0.6667, 0.1616], ["Si", 0.8333, 0.0, 0.1616], ["Si", 0.6667, 0.1667, 0.1616], ["Si", 0.8333, 0.5, 0.1616], ["Si", 0.0, 0.8333, 0.1616], ["Si", 0.0, 0.3333, 0.1616], ["C", 1.0, 0.5, 0.1749], ["C", 0.1667, 0.8333, 0.1749], ["C", 0.0, 0.0, 0.1749], ["C", 0.1667, 0.3333, 0.1749], ["C", 0.3333, 0.6667, 0.1749], ["C", 0.3333, 0.1667, 0.1749], ["C", 0.5, 0.5, 0.1749], ["C", 0.6667, 0.8333, 0.1749], ["C", 0.5, 1.0, 0.1749], ["C", 0.6667, 0.3333, 0.1749], ["C", 0.8333, 0.6667, 0.1749], ["C", 0.8333, 0.1667, 0.1749], ["Si", 1.0, 0.5, 0.2154], ["Si", 0.1667, 0.8333, 0.2154], ["Si", 0.0, 0.0, 0.2154], ["Si", 0.1667, 0.3333, 0.2154], ["Si", 0.3333, 0.6667, 0.2154], ["Si", 0.3333, 0.1667, 0.2154], ["Si", 0.5, 0.5, 0.2154], ["Si", 0.6667, 0.8333, 0.2154], ["Si", 0.5, 1.0, 0.2154], ["Si", 0.6667, 0.3333, 0.2154], ["Si", 0.8333, 0.6667, 0.2154], ["Si", 0.8333, 0.1667, 0.2154], ["C", 0.1667, 0.6667, 0.2289], ["C", 0.3333, 0.0, 0.2289], ["C", 0.1667, 0.1667, 0.2289], ["C", 0.3333, 0.5, 0.2289], ["C", 0.5, 0.8333, 0.2289], ["C", 0.5, 0.3333, 0.2289], ["C", 0.6667, 0.6667, 0.2289], ["C", 0.8333, 0.0, 0.2289], ["C", 0.6667, 0.1667, 0.2289], ["C", 0.8333, 0.5, 0.2289], ["C", 0.0, 0.8333, 0.2289], ["C", 0.0, 0.3333, 0.2289], ["H", 0.1667, 0.6667, 0.2518], ["H", 0.3333, 0.0, 0.2518], ["H", 0.1667, 0.1667, 0.2518], ["H", 0.3333, 0.5, 0.2518], ["H", 0.5, 0.8333, 0.2518], ["H", 0.5, 0.3333, 0.2518], ["H", 0.6667, 0.6667, 0.2518], ["H", 0.8333, 0.0, 0.2518], ["H", 0.6667, 0.1667, 0.2518], ["H", 0.8333, 0.5, 0.2518], ["H", 0.0, 0.8333, 0.2518], ["H", 0.0, 0.3333, 0.2518], ["O", 0.8506, 0.6661, 0.6211], ["O", 0.7141, 0.0859, 0.6707], ["O", 0.5087, 0.5086, 0.9658], ["O", 0.2752, 0.2753, 0.6714], ["O", 0.8225, 0.1729, 0.9652], ["O", 0.2495, 0.2133, 0.9145], ["Ge", 0.3346, 0.159, 0.6596], ["O", 0.7088, 0.005, 0.9194], ["O", 0.024, 0.318, 0.8391], ["O", 0.9952, 0.9928, 0.9675], ["Ge", 0.3567, 0.4043, 0.9068], ["O", 0.4025, 0.8671, 0.861], ["Ge", 0.8908, 0.7418, 0.8974], ["O", 0.4291, 0.9137, 0.7737], ["O", 0.1209, 0.7528, 0.7664], ["Ge", 0.8372, 0.5027, 0.6372], ["Ge", 0.3155, 0.6899, 0.6887], ["O", 0.6708, 0.8636, 0.6225], ["Ge", 0.8312, 0.3978, 0.9004], ["Ge", 0.9845, 0.4568, 0.8428], ["Ge", 0.0812, 0.4491, 0.7312], ["O", 0.9304, 0.7825, 0.8047], ["O", 0.5625, 0.5881, 0.8341], ["O", 0.3989, 0.4472, 0.7201], ["O", 0.9409, 0.2767, 0.7493], ["O", 0.9874, 0.5038, 0.6212], ["O", 0.1798, 0.3568, 0.6212], ["O", 0.5461, 0.7407, 0.7368], ["O", 0.7091, 0.3079, 0.7191], ["Ge", 0.3946, 0.5684, 0.7451], ["O", 0.6272, 0.0882, 0.871], ["O", 0.8072, 0.6477, 0.9642], ["O", 0.3397, 0.1689, 0.6224], ["O", 0.5428, 0.4628, 0.913], ["O", 0.184, 0.9833, 0.6671], ["O", 0.8264, 0.4022, 0.863], ["Ge", 0.1394, 0.1533, 0.947], ["Ge", 0.482, 0.0902, 0.7876], ["Ge", 0.6939, 0.7562, 0.8472], ["O", 0.8317, 0.167, 0.6194], ["O", 0.2935, 0.1575, 0.9654], ["O", 0.986, 0.5426, 0.7246], ["Ge", 0.6783, 0.0241, 0.6363], ["O", 0.5201, 0.0303, 0.9648], ["Ge", 0.4612, 0.0615, 0.8571], ["O", 0.351, 0.7014, 0.9647], ["O", 0.3091, 0.4152, 0.8714], ["O", 0.485, 0.1838, 0.6768], ["Ge", 0.4129, 0.5381, 0.8121], ["Ge", 0.0356, 0.8591, 0.6407], ["O", 0.3358, 0.6489, 0.8177], ["Ge", 0.8883, 0.9138, 0.7933], ["O", 0.6088, 0.7979, 0.8754], ["Ge", 0.3304, 0.5111, 0.636], ["O", 0.3333, 0.0858, 0.7686], ["O", 0.3359, 0.5538, 0.6715], ["Ge", 0.8288, 0.942, 0.938], ["O", 0.2804, 0.3544, 0.8153], ["Ga", 0.1779, 0.0578, 0.8848], ["O", 0.6574, 0.356, 0.9644], ["O", 0.6619, 0.2133, 0.7805], ["Ge", 0.5687, 0.9236, 0.8897], ["Ge", 0.0513, 0.721, 0.8011], ["O", 0.2912, 0.91, 0.7174], ["Ge", 0.6494, 0.5038, 0.9457], ["Ge", 0.1221, 0.4976, 0.932], ["Ge", 0.8178, 0.4929, 0.7091], ["O", 0.9737, 0.5354, 0.8101], ["Ge", 0.1304, 0.837, 0.6949], ["O", 0.8205, 0.8643, 0.7584], ["O", 0.4666, 0.1253, 0.8233], ["O", 0.9954, 0.978, 0.6219], ["O", 0.1382, 0.2991, 0.9657], ["O", 0.8262, 0.7245, 0.8624], ["O", 0.5195, 0.0123, 0.621], ["O", 0.0729, 0.8718, 0.8986], ["O", 0.4816, 0.5035, 0.622], ["O", 0.6943, 0.861, 0.9654], ["O", 0.6829, 0.3599, 0.6205], ["Ga", 0.6168, 0.1504, 0.6924], ["O", 0.2813, 0.4894, 0.9266], ["O", 0.7786, 0.8797, 0.7014], ["O", 0.3343, 0.6627, 0.6196], ["O", 0.7569, 0.6073, 0.7209], ["O", 0.6377, 0.0455, 0.7245], ["O", 0.1026, 0.3686, 0.7001], ["O", 0.0309, 0.8621, 0.7225], ["O", 0.196, 0.4357, 0.7592], ["O", 0.3663, 0.1098, 0.879], ["O", 0.1557, 0.8297, 0.6199], ["O", 0.8271, 0.5573, 0.9124], ["Ge", 0.1737, 0.2939, 0.8466], ["O", 0.8011, 0.4524, 0.6723], ["Ge", 0.6737, 0.124, 0.9419], ["Ge", 0.6193, 0.8778, 0.712], ["O", 0.1033, 0.1154, 0.8563], ["O", 0.201, 0.8517, 0.9635], ["O", 0.7833, 0.7832, 0.9192], ["O", 0.0302, 0.4954, 0.9643], ["O", 0.4752, 0.5621, 0.7774], ["Ge", 0.2334, 0.3128, 0.7056], ["Ga", 0.0838, 0.2214, 0.7622], ["Ga", 0.7476, 0.2071, 0.7485], ["O", 0.759, 0.8881, 0.8199], ["O", 0.1291, 0.5957, 0.8623], ["O", 0.1997, 0.823, 0.8238], ["O", 0.4412, 0.9127, 0.9164], ["O", 0.9799, 0.3783, 0.9098], ["O", 0.9618, 0.7526, 0.6708], ["Ge", 0.846, 0.7994, 0.7257], ["O", 0.4893, 0.8407, 0.6848], ["O", 0.6821, 0.2527, 0.9176], ["O", 0.9866, 0.0852, 0.9223], ["O", 0.1492, 0.1727, 0.7304], ["Ge", 0.3051, 0.8033, 0.941], ["Ge", 0.2684, 0.7249, 0.8413], ["Ge", 0.2791, 0.9086, 0.7548], ["O", 0.0151, 0.098, 0.7918], ["O", 0.1738, 0.6709, 0.9191], ["O", 0.2712, 0.6269, 0.725], ["O", 0.176, 0.7146, 0.6768]]}, "structure_after_r2scan": {"lattice_angstrom": [[9.228, 5.328, 0.0], [-9.228, 5.328, 0.0], [0.0, 0.0, 46.749]], "sites_fractional": [["Si", 0.9989, 0.4999, 0.5861], ["Si", 0.1652, 0.831, 0.5852], ["Si", 0.9977, 0.9952, 0.5867], ["Si", 0.1668, 0.3343, 0.5861], ["Si", 0.3333, 0.667, 0.5851], ["Si", 0.3331, 0.1646, 0.5878], ["Si", 0.4964, 0.4989, 0.5869], ["Si", 0.6664, 0.8361, 0.5868], ["Si", 0.501, 0.0006, 0.586], ["Si", 0.6674, 0.3354, 0.5858], ["Si", 0.8338, 0.6649, 0.5847], ["Si", 0.8343, 0.1677, 0.5852], ["C", 0.166, 0.6655, 0.5726], ["C", 0.3333, 0.9995, 0.5734], ["C", 0.1656, 0.1648, 0.5743], ["C", 0.333, 0.4996, 0.5719], ["C", 0.5, 0.8338, 0.5725], ["C", 0.4982, 0.3326, 0.5738], ["C", 0.6659, 0.6669, 0.5744], ["C", 0.8343, 0.9997, 0.5727], ["C", 0.6666, 0.1683, 0.5724], ["C", 0.8333, 0.4999, 0.5717], ["C", 0.9988, 0.8318, 0.5719], ["C", 0.0006, 0.3342, 0.573], ["Si", 0.1663, 0.6661, 0.5323], ["Si", 0.3336, 0.0001, 0.5327], ["Si", 0.1664, 0.1662, 0.533], ["Si", 0.3333, 0.4997, 0.5321], ["Si", 0.5001, 0.8335, 0.5323], ["Si", 0.4992, 0.3329, 0.5328], ["Si", 0.6662, 0.6668, 0.5328], ["Si", 0.8336, 0.9997, 0.5325], ["Si", 0.6664, 0.167, 0.5323], ["Si", 0.8335, 0.4998, 0.5319], ["Si", 0.9996, 0.8331, 0.532], ["Si", 0.0002, 0.3336, 0.5324], ["C", 0.1667, 0.5, 0.519], ["C", 0.3333, 0.8333, 0.519], ["C", 0.1667, 1.0, 0.519], ["C", 0.3333, 0.3333, 0.519], ["C", 0.5, 0.6667, 0.519], ["C", 0.5, 0.1667, 0.519], ["C", 0.6667, 0.5, 0.519], ["C", 0.8333, 0.8333, 0.519], ["C", 0.6667, 1.0, 0.519], ["C", 0.8333, 0.3333, 0.519], ["C", 0.0, 0.6667, 0.519], ["C", 0.0, 0.1667, 0.519], ["Si", 0.1667, 0.5, 0.4785], ["Si", 0.3333, 0.8333, 0.4785], ["Si", 0.1667, 1.0, 0.4785], ["Si", 0.3333, 0.3333, 0.4785], ["Si", 0.5, 0.6667, 0.4785], ["Si", 0.5, 0.1667, 0.4785], ["Si", 0.6667, 0.5, 0.4785], ["Si", 0.8333, 0.8333, 0.4785], ["Si", 0.6667, 1.0, 0.4785], ["Si", 0.8333, 0.3333, 0.4785], ["Si", 0.0, 0.6667, 0.4785], ["Si", 0.0, 0.1667, 0.4785], ["C", 0.1667, 0.6667, 0.465], ["C", 0.3333, 0.0, 0.465], ["C", 0.1667, 0.1667, 0.465], ["C", 0.3333, 0.5, 0.465], ["C", 0.5, 0.8333, 0.465], ["C", 0.5, 0.3333, 0.465], ["C", 0.6667, 0.6667, 0.465], ["C", 0.8333, 0.0, 0.465], ["C", 0.6667, 0.1667, 0.465], ["C", 0.8333, 0.5, 0.465], ["C", 0.0, 0.8333, 0.465], ["C", 0.0, 0.3333, 0.465], ["Si", 0.1667, 0.6667, 0.4246], ["Si", 0.3333, 0.0, 0.4246], ["Si", 0.1667, 0.1667, 0.4246], ["Si", 0.3333, 0.5, 0.4246], ["Si", 0.5, 0.8333, 0.4246], ["Si", 0.5, 0.3333, 0.4246], ["Si", 0.6667, 0.6667, 0.4246], ["Si", 0.8333, 0.0, 0.4246], ["Si", 0.6667, 0.1667, 0.4246], ["Si", 0.8333, 0.5, 0.4246], ["Si", 0.0, 0.8333, 0.4246], ["Si", 0.0, 0.3333, 0.4246], ["C", 1.0, 0.5, 0.4113], ["C", 0.1667, 0.8333, 0.4113], ["C", 0.0, 0.0, 0.4113], ["C", 0.1667, 0.3333, 0.4113], ["C", 0.3333, 0.6667, 0.4113], ["C", 0.3333, 0.1667, 0.4113], ["C", 0.5, 0.5, 0.4113], ["C", 0.6667, 0.8333, 0.4113], ["C", 0.5, 1.0, 0.4113], ["C", 0.6667, 0.3333, 0.4113], ["C", 0.8333, 0.6667, 0.4113], ["C", 0.8333, 0.1667, 0.4113], ["Si", 1.0, 0.5, 0.3708], ["Si", 0.1667, 0.8333, 0.3708], ["Si", 0.0, 0.0, 0.3708], ["Si", 0.1667, 0.3333, 0.3708], ["Si", 0.3333, 0.6667, 0.3708], ["Si", 0.3333, 0.1667, 0.3708], ["Si", 0.5, 0.5, 0.3708], ["Si", 0.6667, 0.8333, 0.3708], ["Si", 0.5, 1.0, 0.3708], ["Si", 0.6667, 0.3333, 0.3708], ["Si", 0.8333, 0.6667, 0.3708], ["Si", 0.8333, 0.1667, 0.3708], ["C", 0.1667, 0.6667, 0.3573], ["C", 0.3333, 0.0, 0.3573], ["C", 0.1667, 0.1667, 0.3573], ["C", 0.3333, 0.5, 0.3573], ["C", 0.5, 0.8333, 0.3573], ["C", 0.5, 0.3333, 0.3573], ["C", 0.6667, 0.6667, 0.3573], ["C", 0.8333, 0.0, 0.3573], ["C", 0.6667, 0.1667, 0.3573], ["C", 0.8333, 0.5, 0.3573], ["C", 0.0, 0.8333, 0.3573], ["C", 0.0, 0.3333, 0.3573], ["H", 0.1667, 0.6667, 0.3344], ["H", 0.3333, 0.0, 0.3344], ["H", 0.1667, 0.1667, 0.3344], ["H", 0.3333, 0.5, 0.3344], ["H", 0.5, 0.8333, 0.3344], ["H", 0.5, 0.3333, 0.3344], ["H", 0.6667, 0.6667, 0.3344], ["H", 0.8333, 0.0, 0.3344], ["H", 0.6667, 0.1667, 0.3344], ["H", 0.8333, 0.5, 0.3344], ["H", 0.0, 0.8333, 0.3344], ["H", 0.0, 0.3333, 0.3344], ["Si", 0.0065, 0.4992, 0.9992], ["Si", 0.1731, 0.8352, 0.9987], ["Si", 0.9973, 0.9959, 0.003], ["Si", 0.161, 0.3264, 0.0003], ["Si", 0.3367, 0.672, 0.9998], ["Si", 0.3264, 0.1647, 0.0], ["Si", 0.4991, 0.5012, 0.0004], ["Si", 0.6721, 0.8368, 0.0003], ["Si", 0.5045, 0.0064, 0.0006], ["Si", 0.6646, 0.3382, 0.9996], ["Si", 0.8291, 0.6617, 0.9993], ["Si", 0.8315, 0.1681, 0.0005], ["C", 0.1688, 0.6682, 0.0131], ["C", 0.3353, 0.002, 0.0131], ["C", 0.1635, 0.1642, 0.015], ["C", 0.3302, 0.4995, 0.012], ["C", 0.5041, 0.8373, 0.013], ["C", 0.4962, 0.3324, 0.0134], ["C", 0.6667, 0.6677, 0.0138], ["C", 0.8339, 0.0026, 0.0144], ["C", 0.6678, 0.1722, 0.0134], ["C", 0.8367, 0.4996, 0.0125], ["C", 0.0005, 0.8287, 0.0124], ["C", 0.999, 0.332, 0.0136], ["Si", 0.1667, 0.667, 0.0535], ["Si", 0.3337, 0.0003, 0.0536], ["Si", 0.1662, 0.1665, 0.0545], ["Si", 0.3325, 0.4998, 0.0533], ["Si", 0.5008, 0.8339, 0.0536], ["Si", 0.4991, 0.3327, 0.0536], ["Si", 0.6667, 0.6669, 0.0538], ["Si", 0.8332, 0.0007, 0.0543], ["Si", 0.6668, 0.1681, 0.0539], ["Si", 0.8342, 0.4998, 0.0533], ["Si", 0.0001, 0.8314, 0.0535], ["Si", 0.9995, 0.3328, 0.0539], ["C", 0.1667, 0.5, 0.0672], ["C", 0.3333, 0.8333, 0.0672], ["C", 0.1667, 1.0, 0.0672], ["C", 0.3333, 0.3333, 0.0672], ["C", 0.5, 0.6667, 0.0672], ["C", 0.5, 0.1667, 0.0672], ["C", 0.6667, 0.5, 0.0672], ["C", 0.8333, 0.8333, 0.0672], ["C", 0.6667, 1.0, 0.0672], ["C", 0.8333, 0.3333, 0.0672], ["C", 0.0, 0.6667, 0.0672], ["C", 0.0, 0.1667, 0.0672], ["Si", 0.1667, 0.5, 0.1077], ["Si", 0.3333, 0.8333, 0.1077], ["Si", 0.1667, 1.0, 0.1077], ["Si", 0.3333, 0.3333, 0.1077], ["Si", 0.5, 0.6667, 0.1077], ["Si", 0.5, 0.1667, 0.1077], ["Si", 0.6667, 0.5, 0.1077], ["Si", 0.8333, 0.8333, 0.1077], ["Si", 0.6667, 1.0, 0.1077], ["Si", 0.8333, 0.3333, 0.1077], ["Si", 0.0, 0.6667, 0.1077], ["Si", 0.0, 0.1667, 0.1077], ["C", 0.1667, 0.6667, 0.1212], ["C", 0.3333, 0.0, 0.1212], ["C", 0.1667, 0.1667, 0.1212], ["C", 0.3333, 0.5, 0.1212], ["C", 0.5, 0.8333, 0.1212], ["C", 0.5, 0.3333, 0.1212], ["C", 0.6667, 0.6667, 0.1212], ["C", 0.8333, 0.0, 0.1212], ["C", 0.6667, 0.1667, 0.1212], ["C", 0.8333, 0.5, 0.1212], ["C", 0.0, 0.8333, 0.1212], ["C", 0.0, 0.3333, 0.1212], ["Si", 0.1667, 0.6667, 0.1616], ["Si", 0.3333, 0.0, 0.1616], ["Si", 0.1667, 0.1667, 0.1616], ["Si", 0.3333, 0.5, 0.1616], ["Si", 0.5, 0.8333, 0.1616], ["Si", 0.5, 0.3333, 0.1616], ["Si", 0.6667, 0.6667, 0.1616], ["Si", 0.8333, 0.0, 0.1616], ["Si", 0.6667, 0.1667, 0.1616], ["Si", 0.8333, 0.5, 0.1616], ["Si", 0.0, 0.8333, 0.1616], ["Si", 0.0, 0.3333, 0.1616], ["C", 1.0, 0.5, 0.1749], ["C", 0.1667, 0.8333, 0.1749], ["C", 0.0, 0.0, 0.1749], ["C", 0.1667, 0.3333, 0.1749], ["C", 0.3333, 0.6667, 0.1749], ["C", 0.3333, 0.1667, 0.1749], ["C", 0.5, 0.5, 0.1749], ["C", 0.6667, 0.8333, 0.1749], ["C", 0.5, 1.0, 0.1749], ["C", 0.6667, 0.3333, 0.1749], ["C", 0.8333, 0.6667, 0.1749], ["C", 0.8333, 0.1667, 0.1749], ["Si", 1.0, 0.5, 0.2154], ["Si", 0.1667, 0.8333, 0.2154], ["Si", 0.0, 0.0, 0.2154], ["Si", 0.1667, 0.3333, 0.2154], ["Si", 0.3333, 0.6667, 0.2154], ["Si", 0.3333, 0.1667, 0.2154], ["Si", 0.5, 0.5, 0.2154], ["Si", 0.6667, 0.8333, 0.2154], ["Si", 0.5, 1.0, 0.2154], ["Si", 0.6667, 0.3333, 0.2154], ["Si", 0.8333, 0.6667, 0.2154], ["Si", 0.8333, 0.1667, 0.2154], ["C", 0.1667, 0.6667, 0.2289], ["C", 0.3333, 0.0, 0.2289], ["C", 0.1667, 0.1667, 0.2289], ["C", 0.3333, 0.5, 0.2289], ["C", 0.5, 0.8333, 0.2289], ["C", 0.5, 0.3333, 0.2289], ["C", 0.6667, 0.6667, 0.2289], ["C", 0.8333, 0.0, 0.2289], ["C", 0.6667, 0.1667, 0.2289], ["C", 0.8333, 0.5, 0.2289], ["C", 0.0, 0.8333, 0.2289], ["C", 0.0, 0.3333, 0.2289], ["H", 0.1667, 0.6667, 0.2518], ["H", 0.3333, 0.0, 0.2518], ["H", 0.1667, 0.1667, 0.2518], ["H", 0.3333, 0.5, 0.2518], ["H", 0.5, 0.8333, 0.2518], ["H", 0.5, 0.3333, 0.2518], ["H", 0.6667, 0.6667, 0.2518], ["H", 0.8333, 0.0, 0.2518], ["H", 0.6667, 0.1667, 0.2518], ["H", 0.8333, 0.5, 0.2518], ["H", 0.0, 0.8333, 0.2518], ["H", 0.0, 0.3333, 0.2518], ["O", 0.8489, 0.6612, 0.621], ["O", 0.6998, 0.0539, 0.6712], ["O", 0.507, 0.5041, 0.9657], ["O", 0.2697, 0.2522, 0.6723], ["O", 0.8181, 0.1638, 0.965], ["O", 0.2491, 0.2023, 0.9149], ["Ge", 0.3264, 0.1362, 0.6594], ["O", 0.7081, 0.9927, 0.9192], ["O", 0.0078, 0.2859, 0.8415], ["O", 0.9927, 0.9879, 0.9676], ["Ge", 0.3553, 0.3928, 0.907], ["O", 0.391, 0.8418, 0.8628], ["Ge", 0.8859, 0.7255, 0.8991], ["O", 0.4114, 0.887, 0.7735], ["O", 0.1036, 0.7236, 0.7669], ["Ge", 0.8358, 0.4963, 0.6376], ["Ge", 0.2947, 0.6584, 0.6904], ["O", 0.6683, 0.855, 0.622], ["Ge", 0.8257, 0.3826, 0.902], ["Ge", 0.9773, 0.4308, 0.8443], ["Ge", 0.0652, 0.4144, 0.7323], ["O", 0.9261, 0.7556, 0.8081], ["O", 0.5566, 0.5562, 0.8357], ["O", 0.3846, 0.4205, 0.721], ["O", 0.9244, 0.24, 0.7501], ["O", 0.9853, 0.499, 0.6213], ["O", 0.1769, 0.351, 0.6211], ["O", 0.5193, 0.7114, 0.7421], ["O", 0.6942, 0.2722, 0.7185], ["Ge", 0.3757, 0.5313, 0.7476], ["O", 0.6189, 0.0651, 0.8705], ["O", 0.8055, 0.6435, 0.9645], ["O", 0.3358, 0.1595, 0.6226], ["O", 0.541, 0.4536, 0.9134], ["O", 0.1725, 0.9628, 0.6673], ["O", 0.8229, 0.3887, 0.8646], ["Ge", 0.1381, 0.1481, 0.9475], ["Ge", 0.463, 0.062, 0.788], ["Ge", 0.6831, 0.7269, 0.8489], ["O", 0.8274, 0.161, 0.62], ["O", 0.2911, 0.1528, 0.9658], ["O", 0.9652, 0.5031, 0.7269], ["Ge", 0.6747, 0.0136, 0.6358], ["O", 0.5152, 0.0216, 0.965], ["Ge", 0.45, 0.0353, 0.8579], ["O", 0.345, 0.6902, 0.9649], ["O", 0.3028, 0.3945, 0.8715], ["O", 0.4751, 0.1548, 0.6766], ["Ge", 0.4057, 0.5058, 0.8139], ["Ge", 0.0235, 0.8436, 0.6397], ["O", 0.3422, 0.6292, 0.8184], ["Ge", 0.8752, 0.8768, 0.7947], ["O", 0.5956, 0.7719, 0.876], ["Ge", 0.3268, 0.505, 0.6356], ["O", 0.3108, 0.0549, 0.7699], ["O", 0.3189, 0.5291, 0.6716], ["Ge", 0.8294, 0.9335, 0.9387], ["O", 0.2645, 0.3259, 0.8169], ["Ga", 0.1719, 0.0395, 0.8869], ["O", 0.6562, 0.3511, 0.9644], ["O", 0.6419, 0.1853, 0.78], ["Ge", 0.5649, 0.9045, 0.8904], ["Ge", 0.043, 0.691, 0.8022], ["O", 0.274, 0.8867, 0.7177], ["Ge", 0.6483, 0.4983, 0.9463], ["Ge", 0.1199, 0.4867, 0.933], ["Ge", 0.8036, 0.4572, 0.7091], ["O", 0.9673, 0.5059, 0.8111], ["Ge", 0.1152, 0.8138, 0.6944], ["O", 0.8011, 0.8126, 0.7607], ["O", 0.4518, 0.0947, 0.8238], ["O", 0.9907, 0.9702, 0.6221], ["O", 0.1358, 0.2955, 0.9654], ["O", 0.819, 0.7023, 0.8642], ["O", 0.5166, 0.0049, 0.6211], ["O", 0.0683, 0.853, 0.9002], ["O", 0.4798, 0.5003, 0.6221], ["O", 0.6928, 0.8558, 0.9655], ["O", 0.6803, 0.3578, 0.6207], ["Ga", 0.597, 0.1097, 0.693], ["O", 0.2791, 0.4803, 0.9255], ["O", 0.7516, 0.8367, 0.7043], ["O", 0.3325, 0.6584, 0.62], ["O", 0.739, 0.5681, 0.7214], ["O", 0.6233, 0.0122, 0.7258], ["O", 0.087, 0.3344, 0.7011], ["O", 0.0113, 0.8271, 0.7226], ["O", 0.1794, 0.401, 0.7607], ["O", 0.3579, 0.0866, 0.8799], ["O", 0.1527, 0.8249, 0.6199], ["O", 0.8218, 0.5426, 0.9141], ["Ge", 0.1614, 0.2677, 0.8485], ["O", 0.8035, 0.4333, 0.6722], ["Ge", 0.6671, 0.1072, 0.942], ["Ge", 0.5958, 0.8389, 0.7155], ["O", 0.0939, 0.0901, 0.858], ["O", 0.198, 0.8447, 0.9636], ["O", 0.7802, 0.7735, 0.9197], ["O", 0.0282, 0.4908, 0.9647], ["O", 0.4589, 0.5145, 0.7788], ["Ge", 0.2211, 0.283, 0.7061], ["Ga", 0.0682, 0.1856, 0.7625], ["Ga", 0.732, 0.1758, 0.749], ["O", 0.7454, 0.8539, 0.8208], ["O", 0.129, 0.5662, 0.8627], ["O", 0.1952, 0.7918, 0.8238], ["O", 0.4418, 0.899, 0.9175], ["O", 0.9752, 0.3654, 0.9114], ["O", 0.9508, 0.7337, 0.6698], ["Ge", 0.8264, 0.7583, 0.727], ["O", 0.4691, 0.8092, 0.6883], ["O", 0.674, 0.235, 0.9175], ["O", 0.9868, 0.0754, 0.922], ["O", 0.1386, 0.1416, 0.7309], ["Ge", 0.2994, 0.7925, 0.9414], ["Ge", 0.2666, 0.6979, 0.8419], ["Ge", 0.26, 0.8804, 0.755], ["O", 0.9978, 0.061, 0.7918], ["O", 0.1703, 0.6589, 0.9193], ["O", 0.2497, 0.5909, 0.7263], ["O", 0.1561, 0.6843, 0.6784]]}, "definitions": "The barrier for holes is the channel's valence edge less the insulator's, and that for electrons is the insulator's conduction edge less the channel's. By our own rule, the glass's valence edge passes over one filled level for every 20 anions, which in oxides usually puts it 0.2 to 0.7 eV under the highest, and with nitrogen can put it further. Its conduction edge passes over up to as many empty levels that are spread over fewer than ten atoms.", "run_times": ["r²SCAN and HSE06 on the channel's crystal (8 atoms): 8 s on 16 vCPUs (Intel Xeon).", "melt, quench and vibrations of the glass with PET-MAD, 6 runs (115 atoms): 2,161 to 2,364 s each on 4 vCPUs (AMD EPYC).", "r²SCAN relaxation of the glass in the DFT code, 6 runs (115 atoms): 174 to 769 s each on 16 vCPUs (AMD EPYC, Intel Xeon).", "levels of the glass in the DFT code, once with HSE06 and twice with dielectric-dependent PBE0, 6 runs (115 atoms): 509 to 985 s each on 16 vCPUs (AMD EPYC, Intel Xeon).", "melt and quench of the insulator on the channel with PET-MAD, 10 runs (289 atoms): 1,034 to 2,108 s each on 16 vCPUs (AMD EPYC, Intel Xeon).", "r²SCAN relaxation of the stack in the DFT code, 10 runs (385 atoms): 196 to 466 s each on 16 vCPUs (AMD EPYC, Intel Xeon)."]}